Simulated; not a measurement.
{"material": "GaN with La on 16.7% of the cation sites, as a (0001) film at 0% biaxial strain", "series": ["GaN with 8 X on cation sites, in a cell of 48 formula units, as a film at 0% strain: the element X changes", "Wurtzites with 8 La on cation sites, in a cell of 48 formula units, as a film at 0% strain: the host changes", "GaN with n La on cation sites, in a cell of 48 formula units, as a film at 0% strain: the number n changes", "GaN with 8 La on cation sites, in a cell of 48 formula units, as a film: the strain changes"], "method": "Plane-wave PAW DFT in our DFT code, with static nuclei, in a neutral periodic cell of 48 formula units, Ga40La8N48. Structures were searched with the learned potential PET-MAD, which also proposed the steps, and relaxed on r²SCAN+rVV10's forces at the k-point (¼, ¼, ¼). Values in r²SCAN, PBEsol and LDA are each relaxed again in that functional, on its own lattice, and HSE06's are single points on the r²SCAN+rVV10 structures. Energies, gaps and charges are taken on four k-points that include Γ, after a search for lower electronic states, which also tries spin in the main method, and in the others if the gap is narrow. A gap is between the last filled and the first empty level there, a defect's included. The smooth cutoff is centred at 570 eV, or 510 eV in HSE06. The film is a bulk cell with no surfaces, whose plane is held at this strain from the same composition's stress-free wurtzite phase (positive is tensile). Its height is free. The cations are in one fixed quasi-random arrangement. Coordinations are Hoppe's effective ones, with their weighted bond lengths. The dopants' and vacancies' sites aren't searched again in the reversed state, so it can differ in energy. Uniform reversal is a climbing elastic band on which the columns of atoms along c are held in step. The atoms are otherwise free. A barrier is its top over the starting state. That top wasn't tested for a second unstable direction, so a lower way may lie beside it. The polarisation is half the charge that a reversal moves along c, by Berry phases. Those phases, and the images' and the reversed state's energies, are at (¼, ¼, ¼). The steepest slope is the field along c at which the band's own path would run downhill throughout. Nothing is relaxed in a field, so it only estimates the intrinsic coercive field. Real films switch by nuclei and moving walls, at lower fields. The free path holds no atoms, and its barrier depends on the cell's size. It was searched with PET-MAD, on which its way between the saddles rests. The other methods have only the saddle that is highest in the main one.", "known_errors": ["The checks against measurements give mean differences, for r²SCAN+rVV10 unless another method is named. Our marks were set beforehand. A value's is in brackets, and changes between compositions or stresses have to be within 50% of their size, with 80% going the right way.", "The polarisation, against the remanent one of AlScN, AlBN, AlYN, AlGdN, GaScN and ZnMgO films: 7% off on 15 values (mark 10%); the changes are 37% off; 6 of 6 go the right way. This met our marks.", "The steepest slope of a uniform reversal's energy against its polarisation, in stress-free cells, against alloy films' coercive fields: 4.0 times as large on 9 values (mark 50%). This missed our marks. In clamped AlScN it's 6 times. Films switch by nuclei and moving walls.", "That slope's relative changes, against those of coercive fields: the changes are 39% off; 12 of 14 go the right way. This met our marks.", "Barriers have no measured values. Other dopants weren't checked, nor the effects of vacancies.", "VASP's r²SCAN+rVV10 differs by 1% on 6 barriers (of 228 meV per formula unit on average).", "In undoped crystals, on 24 barriers (of 409 meV per formula unit on average), the differences from the RPA are 3% for r²SCAN+rVV10, 4% for r²SCAN, 8% for PBEsol, 4% for LDA and 2% for HSE06.", "The free path is searched twice, the second time harder, and the lower sound one is kept. ", "Our DFT code warns that the Berry phases' mesh is coarse, but 2×2×4 k-points changed 7 polarisations by 0.2% at most.", "Another quasi-random arrangement of the dopants changed 12 uniform barriers by 4% on average, and 19 meV per formula unit at most."], "starting_state": {"r²SCAN+rVV10": {"a_A": 3.313, "c_A": 5.331, "c_over_a": 1.609, "mean_u": 0.3801, "least_and_most_buckling_of_a_column_A": [0.17, 0.78], "volume_per_cation_site_A3": 25.33, "by_element": {"Ga": {"coordination": 3.9, "bond_A": 1.965, "bader_charge_e": 1.62}, "La": {"coordination": 4.0, "bond_A": 2.347, "bader_charge_e": 1.85}, "N": {"coordination": 3.5, "bond_A": 1.978, "bader_charge_e": -1.66}}, "mean_stress_in_the_plane_GPa": 0.0}, "gap_eV": {"r²SCAN+rVV10": 1.66, "HSE06": 2.53}}, "uniform_reversal": {"by the layered hexagonal structure": {"motion": "Each buckled layer flattens, and buckles the other way.", "barrier_meV_per_formula_unit": {"r²SCAN+rVV10": 448.9, "r²SCAN": 434.6, "PBEsol": 423.4, "LDA": 446.8, "HSE06": 444.4}, "polarisation_uC_per_cm2": {"r²SCAN+rVV10": 120.3, "r²SCAN": 119.6, "PBEsol": 119.8, "LDA": 122.2}, "steepest_slope_as_a_field_there_and_back_MV_per_cm": {"r²SCAN+rVV10": [38.9, 39.6], "r²SCAN": [37.6, 38.5], "PBEsol": [36.8, 37.2], "LDA": [39.7, 39.6]}, "reversed_state's_energy_meV_per_formula_unit": {"r²SCAN+rVV10": 10.1, "r²SCAN": 9.5, "PBEsol": 8.9, "LDA": 10.0}, "r²SCAN+rVV10": {"anions'_mean_travel_against_the_cations_A": 1.28, "effective_charge_of_an_anion_over_that_travel_e": -2.97, "images": {"charge_switched_uC_per_cm2": [0.0, 0.7, 5.1, 21.3, 49.1, 83.5, 123.8, 160.9, 192.6, 218.0, 235.8, 240.3, 240.7], "energy_meV_per_formula_unit": [0.0, 3.0, 28.2, 117.3, 276.6, 406.7, 449.7, 410.0, 289.5, 141.9, 40.2, 13.8, 10.1], "largest_force_left_eV_per_A": 0.07}}, "top": {"r²SCAN+rVV10": {"a_A": 3.313, "c_A": 5.489, "c_over_a": 1.657, "mean_u": 0.504, "least_and_most_buckling_of_a_column_A": [-0.04, 0.0], "volume_per_cation_site_A3": 26.09, "by_element": {"Ga": {"coordination": 3.3, "bond_A": 1.895, "bader_charge_e": 1.62}, "La": {"coordination": 4.0, "bond_A": 2.351, "bader_charge_e": 1.87}, "N": {"coordination": 2.8, "bond_A": 1.898, "bader_charge_e": -1.66}}, "mean_stress_in_the_plane_GPa": -7.1}, "gap_eV": {"r²SCAN+rVV10": 1.33, "HSE06": 2.16}}}}, "lowest_free_path_found": {"search": "PET-MAD relaxed 10 paths, towards 1 reversed state. The one that was kept, by its r²SCAN+rVV10 top, began as the route by the layered hexagonal structure, taken by single columns. It has 22 high summits in PET-MAD, of which r²SCAN+rVV10 refined 1.", "barrier_meV_per_formula_unit": {"r²SCAN+rVV10": 70.0, "r²SCAN": 61.6, "PBEsol": 64.3, "LDA": 71.2, "HSE06": 57.7}, "r²SCAN+rVV10": {"barrier_eV_per_cell": 3.36, "barrier_over_the_lowest_uniform_one": 0.16, "columns_at_the_top": {"under a fifth of the way": 10, "on their way": 1, "over four fifths of the way": 13}}, "top": {"r²SCAN+rVV10": {"a_A": 3.313, "c_A": 5.496, "c_over_a": 1.659, "mean_u": 0.5084, "least_and_most_buckling_of_a_column_A": [-0.85, 0.84], "volume_per_cation_site_A3": 26.12, "by_element": {"Ga": {"coordination": 3.9, "bond_A": 1.96, "bader_charge_e": 1.63}, "La": {"coordination": 4.1, "bond_A": 2.37, "bader_charge_e": 1.88}, "N": {"coordination": 3.5, "bond_A": 1.97, "bader_charge_e": -1.67}}, "mean_stress_in_the_plane_GPa": -0.2}, "gap_eV": {"r²SCAN+rVV10": 1.75, "HSE06": 2.58}}}, "changes": {"from": "GaN with La on 16.7% of the cation sites, stress-free", "the barrier to uniform reversal by the layered hexagonal structure, in meV per formula unit": {"r²SCAN+rVV10": 46.0, "r²SCAN": 34.4, "PBEsol": 50.2, "LDA": 54.9, "HSE06": 45.1, "methods_agree_on_the_sign": "yes"}, "the barrier on the lowest free path found, in meV per formula unit": {"r²SCAN+rVV10": 4.1, "r²SCAN": 2.8, "PBEsol": 1.4, "LDA": 3.1, "HSE06": 1.2, "methods_agree_on_the_sign": "too close to tell"}, "the polarisation that reverses by the layered hexagonal structure, in μC/cm²": {"r²SCAN+rVV10": 0.1, "r²SCAN": 0.1, "PBEsol": 0.2, "LDA": 0.1, "methods_agree_on_the_sign": "too close to tell"}}, "r²SCAN+rVV10_structure_at_the_top_by_the_layered_hexagonal_structure": {"cell_A": [[9.939, 0.0, 0.0], [0.0, 11.476, 0.0], [0.0, 0.0, 10.978]], "fractional_positions": {"Ga": "0.9939 0.0061 0.9433; 0.1641 0.2420 0.9433; 0.0023 0.1660 0.2285; 0.1830 0.4134 0.1588; 0.9908 0.9915 0.4995; 0.1413 0.2430 0.4890; 0.9862 0.1674 0.7246; 0.1617 0.4048 0.7394; 0.9999 0.4933 0.9301; 0.1599 0.7565 0.9560; 0.0140 0.6860 0.1973; 0.1620 0.9401 0.1607; 0.9879 0.4941 0.5251; 0.1465 0.7427 0.4524; 0.9921 0.6693 0.7468; 0.1588 0.9297 0.7584; 0.3356 0.0146 0.9566; 0.4997 0.2595 0.9700; 0.3260 0.1803 0.2291; 0.5204 0.3908 0.2151; 0.4989 0.2468 0.4772; 0.3246 0.1563 0.7034; 0.3371 0.5004 0.9553; 0.4980 0.7495 0.9443; 0.4951 0.9405 0.2080; 0.5088 0.7493 0.4674; 0.5051 0.9193 0.7346; 0.8325 0.2605 0.9802; 0.6733 0.1568 0.2733; 0.6692 0.9888 0.4863; 0.8319 0.2447 0.4903; 0.6658 0.1553 0.6945; 0.8290 0.4135 0.7165; 0.6753 0.4992 0.9802; 0.8398 0.7403 0.9647; 0.8518 0.9209 0.2495; 0.6625 0.4987 0.4701; 0.8401 0.7426 0.4937; 0.6830 0.6715 0.7324; 0.8338 0.9134 0.7087", "La": "0.3266 0.9908 0.4607; 0.5049 0.4143 0.7158; 0.3244 0.6695 0.1964; 0.2972 0.4765 0.4290; 0.3213 0.6909 0.6923; 0.6714 0.9992 0.9854; 0.8859 0.4254 0.2619; 0.6708 0.6783 0.2159", "N": "0.0016 0.0096 0.2094; 0.1578 0.2515 0.1917; 0.9915 0.1515 0.5158; 0.0941 0.3892 0.4454; 0.9903 0.0028 0.7379; 0.1620 0.2400 0.7443; 0.9866 0.1722 0.9419; 0.1699 0.4128 0.9588; 0.0829 0.5393 0.2260; 0.1472 0.7815 0.1392; 0.0045 0.6533 0.5058; 0.1321 0.8976 0.4666; 0.9979 0.4925 0.7345; 0.1365 0.7703 0.7743; 0.9962 0.6551 0.9423; 0.1684 0.9415 0.9579; 0.3267 0.0145 0.2172; 0.5034 0.2338 0.2618; 0.3164 0.1952 0.4724; 0.5121 0.4102 0.4805; 0.3234 0.9919 0.7031; 0.4952 0.2178 0.6882; 0.3387 0.1764 0.9637; 0.5019 0.4213 0.9502; 0.3551 0.4627 0.2044; 0.4967 0.7928 0.1576; 0.3311 0.6915 0.4429; 0.5226 0.8983 0.5238; 0.2968 0.4954 0.6841; 0.5285 0.7527 0.7590; 0.3301 0.6617 0.9540; 0.4727 0.9145 0.9238; 0.6729 0.9942 0.2404; 0.8410 0.2307 0.2786; 0.6637 0.1541 0.4772; 0.8203 0.4170 0.4972; 0.6764 0.9988 0.7346; 0.8219 0.2510 0.6956; 0.6656 0.1965 0.9948; 0.8458 0.4195 0.9839; 0.6707 0.4787 0.1928; 0.8724 0.7601 0.2722; 0.6671 0.6612 0.4669; 0.8310 0.9104 0.4872; 0.6976 0.5156 0.7608; 0.8387 0.7509 0.6902; 0.6719 0.6691 0.9832; 0.8627 0.8965 0.9752"}}, "run_times": ["one route's r²SCAN+rVV10 relaxations and elastic bands in our DFT code, with starts and steps from PET-MAD (96 atoms): 850 s on 8 vCPUs (AMD EPYC).", "a search for paths with PET-MAD, and its r²SCAN+rVV10 saddles in our DFT code, 2 runs (96 atoms): 5,521 to 15,711 s each on 8 vCPUs (Intel Xeon).", "r²SCAN+rVV10 single points in our DFT code, with a search for lower electronic states and Bader charges (96 atoms): 464 s on 8 vCPUs (Intel Xeon).", "the phases, bands and saddle relaxed again in r²SCAN, in our DFT code, with steps from PET-MAD (96 atoms): 1,200 s on 8 vCPUs (Intel Xeon).", "r²SCAN single points in our DFT code, with a search for lower electronic states (96 atoms): 143 s on 8 vCPUs (Intel Xeon).", "the phases, bands and saddle relaxed again in PBEsol, in our DFT code, with steps from PET-MAD (96 atoms): 1,040 s on 8 vCPUs (Intel Xeon).", "PBEsol single points in our DFT code, with a search for lower electronic states (96 atoms): 79 s on 8 vCPUs (AMD EPYC).", "the phases, bands and saddle relaxed again in LDA, in our DFT code, with steps from PET-MAD (96 atoms): 1,128 s on 8 vCPUs (Intel Xeon).", "LDA single points in our DFT code, with a search for lower electronic states (96 atoms): 107 s on 8 vCPUs (Intel Xeon).", "HSE06 single points in our DFT code, with a search for lower electronic states (96 atoms): 2,829 s on 16 vCPUs (AMD EPYC).", "r²SCAN+rVV10 single points in our DFT code, with a search for lower electronic states and Berry phases (96 atoms): 478 s on 8 vCPUs (Intel Xeon).", "r²SCAN single points in our DFT code, with a search for lower electronic states and Berry phases (96 atoms): 477 s on 8 vCPUs (Intel Xeon).", "PBEsol single points in our DFT code, with a search for lower electronic states and Berry phases (96 atoms): 192 s on 8 vCPUs (Intel Xeon).", "LDA single points in our DFT code, with a search for lower electronic states and Berry phases (96 atoms): 283 s on 8 vCPUs (Intel Xeon)."]}